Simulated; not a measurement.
{"formula": "Ba3PdO", "space_group": "C2/c", "property": "relaxed structure and formation energy", "method": {"name": "r²SCAN+rVV10", "program": "dft"}, "notes": ["A learned potential took the relaxation's first steps, and DFT finished it. No distortion of lower symmetry was looked for, except any that an order of spins or orbitals brings, so the crystal may be unstable against one.", "The hull is built from a list of measured and predicted phases of these elements, in the same method. Most of those were relaxed by a learned potential and then loosely by DFT, which in a few left the potential's cell as it was.", "In our tests the cohesive energies of 22 transition metals missed by 0.4 eV per atom on average, and a compound carries its elements' errors in proportion.", "The states at the Fermi level are averaged over about 0.1 eV.", "A label such as Ba1 counts that element's sites, in the structure's order.", "The formation energy is relative to bcc Ba, fcc Pd (ferromagnetic in r²SCAN+rVV10, unlike the real metal; the moments lower that metal by about 10 meV per Pd atom) and O₂ molecules.", "Our list of phases has no other structure of this formula, so none was compared."], "values": {"formation_energy_eV_per_atom": -1.289, "energy_above_hull_meV_per_atom": 92, "cohesive_energy_eV_per_atom": 4.08, "band_gap_eV": 0.0, "states_at_fermi_level_per_eV_per_atom": 0.53, "unenhanced_sommerfeld_coefficient_mJ_per_K2_per_mol_of_atoms": 1.24, "density_g_per_cm3": 4.98, "volume_Å3_per_atom": 35.62, "magnetic_order": "none", "dimensions_of_bonding": 3, "is_polar": false, "nearest_neighbours_Å": {"Ba–O": 2.43, "Ba–Pd": 3.15}, "neighbours": {"Ba1": "1 O at 2.50 Å and 3 Pd (1 at 3.15, 1 at 3.20 and 1 at 3.61 Å)", "Ba2": "1 O at 2.43 Å and 2 Pd at 3.21 and 3.22 Å", "Ba3": "2 O at 2.55 and 2.58 Å (136° apart) and 2 Pd at 3.46 and 3.67 Å", "Pd1": "8 Ba at 3.21 to 3.67 Å", "Pd2": "6 Ba (2 at 3.15, 2 at 3.20 and 2 at 3.22 Å) [octahedron, angles 76 to 102°]", "O": "4 Ba at 2.43 to 2.58 Å [OBa₄ tetrahedron, angles 101 to 115°]"}, "shortest_distances_of_other_pairs_Å": {"Ba–Ba": 3.85}, "lowest_mixture_of_other_formulas": [{"formula": "Ba2Pd", "space_group": "R3m", "share_of_atoms": 0.6, "formation_energy_eV_per_atom": -0.415, "structure_is_from": "OQMD"}, {"formula": "BaO", "space_group": "Fm-3m", "share_of_atoms": 0.4, "formation_energy_eV_per_atom": -2.831, "structure_is_from": "the Materials Project"}], "energy_above_that_mixture_meV_per_atom": 92}, "structure": {"cell": {"a": 14.685, "b": 12.622, "c": 8.091, "beta": 108.17}, "sites": [["Ba", "8f", 0.122, 0.1114, 0.1407], ["Ba", "8f", 0.1259, 0.2387, 0.6157], ["Ba", "8f", 0.14, 0.4664, 0.0033], ["Pd", "4e", 0, 0.3363, 0.25], ["Pd", "4e", 0, 0.9294, 0.25], ["O", "8f", 0.1993, 0.4014, 0.7567]], "relaxed_in": "r²SCAN+rVV10", "before_relaxation": {"source": "a calculated one from the Alexandria database", "space_group": "C2/c", "cell": {"a": 14.953, "b": 13.072, "c": 8.134, "beta": 106.54}, "sites": [["Ba", "8f", 0.1218, 0.1063, 0.141], ["Ba", "8f", 0.126, 0.2468, 0.6212], ["Ba", "8f", 0.1416, 0.4592, 0.0254], ["Pd", "4e", 0, 0.3336, 0.25], ["Pd", "4e", 0, 0.9232, 0.25], ["O", "8f", 0.2004, 0.4058, 0.7663]]}}, "notes_on_the_results": {"notes": ["The relaxation ended with a net 0.53 μB in its cell of 20 atoms, which counts as only a trace, so the final run had no spin."], "on_the_method": {"known_error": "On compounds with a large volume per atom in our tests, it missed measured formation enthalpies by 0.06 eV per atom and volumes by 1.7% on average. Its competing phases and elements may have used any of our builds. Put on one zero, their energies agreed within 0.13 meV per atom in nine of ten, but about one magnetic run in fifty ended in another state."}}, "run_times": {"relaxation_and_ground_state": ["The learned potential PET-MAD, first guess at the structure, which DFT may not use (20 atoms): 14 s on 4 vCPUs (AMD EPYC).", "r²SCAN+rVV10 single point, 3 runs (20 atoms): from 7 s (48 k-points, light settings) to 19 s (12 k-points, spin-polarised) on 16 vCPUs (AMD EPYC), summing to 43 s.", "r²SCAN+rVV10 relaxation, 2 runs (20 atoms): 87 s (144 k-points, 6 steps) and 3.4 min (60 k-points, spin-polarised, 7 steps) on 16 vCPUs (Intel Xeon).", "r²SCAN+rVV10 single point with band energies (20 atoms, 75 k-points, bands at 117 k-points): 43 s on 16 vCPUs (AMD EPYC).", "Together these used 1.7 vCPU-hours."]}}